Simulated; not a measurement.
{"material": "Fe(110) on Hf-ended SrHfO₃(010) (orthorhombic perovskite structure)", "family": "metal films on oxides and halides", "design": {"metal": "Fe(110)", "substrate": "SrHfO3(010):Hf"}, "interface": "Fe(110) on Hf-ended SrHfO₃(010) (orthorhombic perovskite structure)", "metal_structure": "bcc", "model": "A clean film on a clean face, at 0 K. It is strained to a common cell with at least six of its atoms to a layer, and never to a smaller one or a multiple of that, even where the two lattices match, so it usually meets the face at many different sites. The work of adhesion is the work to part them, or twice the metal's surface energy if that is less. The contact angle follows from it by the Young–Dupré equation.", "method": "r²SCAN+rVV10 with PAW at 450 eV, in the DFT code. The learned potential PET-MAD searched for the face's reconstruction and the film's placing, and DFT relaxed the lowest that it found, with the ceramic's lower half held and the film's outer layers rigid. There is no dipole correction. Each material's crystal and surface energy, and an insulator's band edges, were calculated once beforehand, and aren't among this design's timed runs.", "check_against_measurements": {"summary": "The work of adhesion was compared with published wetting, mostly read at second hand (Harding 1970, Ogino 1973, Li 1992, Gladkikh 2015, and others). Nearly all is of liquid drops, whose works were divided by 0.78, the median ratio of the liquids' measured tensions to the calculated surface energies. On 46 pairs, changes were 0.73 J/m² off, against 0.84 for predicting none, but changes of substrate alone were no better than predicting none, and Fe, Co and Ni on silica came out about 1 J/m² too low. So the least change is supported only for a change of metal. A single contact angle, fitted to all pairs, does better, at 0.60. Pairs that reacted in the laboratory were left out, though some are allowed here, such as Ti on MgO. The angle was not scored, and the height and the barrier are unchecked. Three pairs that were found later, on Y₂O₃ and BaTiO₃, were missed by 0.4 to 0.6 J/m², and leave those figures nearly as they are. Only 16 of the listed crystals were compared, so the rest are unchecked, as are films of Sb, Bi and compounds.", "properties": {"work of adhesion": {"bar": "missed, with an error in a change of 0.73 J/m² where at most 0.45 was allowed, and 73% of signs right where 80% were needed", "least_change_taken_as_resolved": "0.8 J/m²"}}, "failed": {"a work of adhesion's change between two substrates": "an error in a change of 0.68 J/m², against a bar of 0.45 and 0.60 for predicting no change"}}, "warnings": ["This face's ending names its highest atoms, or an ionic crystal's highest cation, which needn't make up its whole outer plane.", "PET-MAD has no spin and distorts iron films, so this placing is little better than random. A defect left in the film can lower the work by about 0.25 J/m².", "The pair was screened for reactions by a potential with no spin, which can miss this metal's."], "work_of_adhesion_J_per_m2": 1.63, "work_to_part_J_per_m2": 1.63, "work_to_part_before_sides_relax_J_per_m2": 2.35, "work_to_part_by_PET_MAD_J_per_m2": 1.87, "contact_angle_degrees": 115, "metal_surface_energy_J_per_m2": 2.84, "ceramic_surface_energy_mean_of_both_faces_J_per_m2": 1.52, "first_layer_above_highest_ceramic_atom_angstrom": 2.02, "first_layer_to_nearest_ceramic_atom": {"Fe–Sr": {"least_angstrom": 4.37, "mean_angstrom": 4.7}, "Fe–O": {"least_angstrom": 1.97, "mean_angstrom": 2.59}, "Fe–Hf": {"least_angstrom": 2.65, "mean_angstrom": 3.0}}, "in_the_top_angstrom_of_a_cell_of_the_bare_face": "4 O and 2 Hf", "area_angstrom2": 66.5, "film_principal_strains": [0.0078, -0.0454], "angle_as_laid_between_film_shortest_in_plane_bond_and_face_shortest_repeat_degrees": 36.7, "k_mesh": [5, 2, 1], "electron_barrier_with_HSE06_edges_eV": 2.21, "ceramic_HSE06_gap_on_its_mesh_eV": 5.88, "barrier_range_over_the_middle_atoms_eV": 0.99, "barrier_definition": "The bulk's HSE06 conduction edge, lined up on the electrostatic potential at the slab's middle atoms, less the slab's r²SCAN+rVV10 Fermi level. The range is the span of those atoms' line-ups. That span is between single sites of a thin, relaxed slab, and isn't the mean's error. In 173 test designs the innermost atoms alone moved the mean by at most about 0.25 eV.", "bulk_HSE06_and_r2SCAN_edges_seconds_on_16_CPUs": 79, "crystals": ["SrHfO₃ is indexed in Pnma, with a = 5.781 Å, b = 8.139 Å, c = 5.754 Å, as DFT relaxed it. It started from the Materials Project's entry mp-3378, which PET-MAD relaxed first."], "structure_relaxed_by_PET_MAD": {"cell_angstrom": [[5.754, 0.0, 0.0], [0.0, 11.562, 0.0], [0.0, 0.0, 25.046]], "elements": ["Sr", "Sr", "Sr", "Sr", "O", "O", "O", "O", "O", "O", "O", "O", "Hf", "Hf", "Hf", "Hf", "O", "O", "O", "O", "Sr", "Sr", "Sr", "Sr", "O", "O", "O", "O", "O", "O", "O", "O", "Hf", "Hf", "Hf", "Hf", "O", "O", "O", "O", "Fe", "Fe", "Fe", "Fe", "Fe", "Fe", "Fe", "Fe", "Fe", "Fe", "Fe", "Fe", "Fe", "Fe", "Fe", "Fe", "Fe", "Fe", "Fe", "Fe", "Fe", "Fe", "Fe", "Fe", "Fe", "Fe", "Fe", "Fe", "Fe", "Fe", "Fe", "Fe", "Fe", "Fe", "Fe", "Fe", "Fe", "Fe", "Fe", "Fe", "Fe", "Fe", "Fe", "Fe", "Fe", "Fe", "Fe", "Fe"], "positions_angstrom": [[5.654, 5.559, 5.641], [5.654, 11.34, 5.641], [2.976, 2.668, 5.642], [2.976, 8.449, 5.642], [5.371, 3.041, 5.5], [5.371, 8.822, 5.5], [3.26, 0.15, 5.5], [3.26, 5.931, 5.5], [1.665, 4.096, 7.228], [1.665, 9.878, 7.228], [1.212, 1.206, 7.228], [1.212, 6.987, 7.228], [2.87, 11.537, 7.483], [2.87, 5.756, 7.483], [0.007, 2.865, 7.483], [0.007, 8.646, 7.483], [4.503, 4.524, 7.822], [4.503, 10.305, 7.822], [4.128, 1.633, 7.822], [4.128, 7.414, 7.822], [2.877, 3.1, 9.599], [2.913, 8.787, 9.589], [5.762, 0.199, 9.485], [5.713, 5.846, 9.704], [2.52, 5.753, 9.675], [2.436, 11.411, 9.512], [0.388, 2.932, 9.581], [0.388, 8.404, 9.619], [4.166, 1.566, 10.958], [3.972, 7.532, 11.62], [4.346, 4.424, 11.585], [4.542, 10.273, 10.967], [-0.047, 2.763, 11.609], [-0.002, 8.805, 11.595], [3.003, -0.009, 11.455], [2.77, 5.812, 11.761], [1.233, 1.099, 11.7], [0.947, 6.941, 12.117], [1.478, 4.135, 11.885], [1.816, 9.796, 11.729], [5.565, 9.752, 14.139], [7.007, 12.257, 13.611], [5.474, 6.297, 13.673], [7.148, 7.752, 13.966], [7.978, 9.959, 13.632], [3.952, 11.629, 14.124], [5.315, 2.029, 14.134], [6.969, 4.046, 13.862], [8.569, 5.853, 14.279], [3.831, 8.03, 13.68], [8.755, 2.261, 13.847], [4.39, 4.198, 13.672], [3.789, 9.606, 15.532], [5.685, 11.544, 15.635], [4.416, 5.621, 15.688], [5.323, 7.75, 15.519], [7.096, 9.361, 15.699], [8.062, 11.392, 15.586], [3.894, 1.697, 15.784], [5.453, 3.638, 15.707], [6.787, 5.688, 15.625], [8.546, 7.522, 15.756], [7.16, 1.972, 15.594], [8.632, 3.85, 15.581], [5.538, 10.043, 17.527], [6.977, 11.97, 17.527], [5.538, 6.189, 17.527], [6.977, 8.116, 17.527], [8.415, 10.043, 17.527], [4.1, 11.97, 17.527], [5.538, 2.335, 17.527], [6.977, 4.262, 17.527], [8.415, 6.189, 17.527], [4.1, 8.116, 17.527], [8.415, 2.335, 17.527], [4.1, 4.262, 17.527], [4.1, 10.043, 19.546], [5.538, 11.97, 19.546], [4.1, 6.189, 19.546], [5.538, 8.116, 19.546], [6.977, 10.043, 19.546], [8.415, 11.97, 19.546], [4.1, 2.335, 19.546], [5.538, 4.262, 19.546], [6.977, 6.189, 19.546], [8.415, 8.116, 19.546], [6.977, 2.335, 19.546], [8.415, 4.262, 19.546]]}, "structure_relaxed_by_DFT": {"cell_angstrom": [[5.754, 0.0, 0.0], [0.0, 11.562, 0.0], [0.0, 0.0, 25.046]], "elements": ["Sr", "Sr", "Sr", "Sr", "O", "O", "O", "O", "O", "O", "O", "O", "Hf", "Hf", "Hf", "Hf", "O", "O", "O", "O", "Sr", "Sr", "Sr", "Sr", "O", "O", "O", "O", "O", "O", "O", "O", "Hf", "Hf", "Hf", "Hf", "O", "O", "O", "O", "Fe", "Fe", "Fe", "Fe", "Fe", "Fe", "Fe", "Fe", "Fe", "Fe", "Fe", "Fe", "Fe", "Fe", "Fe", "Fe", "Fe", "Fe", "Fe", "Fe", "Fe", "Fe", "Fe", "Fe", "Fe", "Fe", "Fe", "Fe", "Fe", "Fe", "Fe", "Fe", "Fe", "Fe", "Fe", "Fe", "Fe", "Fe", "Fe", "Fe", "Fe", "Fe", "Fe", "Fe", "Fe", "Fe", "Fe", "Fe"], "positions_angstrom": [[5.654, 5.559, 5.641], [5.654, 11.34, 5.641], [2.976, 2.668, 5.642], [2.976, 8.449, 5.642], [5.371, 3.041, 5.5], [5.371, 8.822, 5.5], [3.26, 0.15, 5.5], [3.26, 5.931, 5.5], [1.665, 4.096, 7.228], [1.665, 9.878, 7.228], [1.212, 1.206, 7.228], [1.212, 6.987, 7.228], [2.87, 11.537, 7.483], [2.87, 5.756, 7.483], [0.007, 2.865, 7.483], [0.007, 8.646, 7.483], [4.503, 4.524, 7.822], [4.503, 10.305, 7.822], [4.128, 1.633, 7.822], [4.128, 7.414, 7.822], [2.886, 3.146, 9.62], [2.923, 8.762, 9.572], [5.74, 0.216, 9.454], [5.714, 5.844, 9.756], [2.559, 5.783, 9.656], [2.381, 11.37, 9.518], [0.39, 2.921, 9.583], [0.432, 8.482, 9.566], [4.176, 1.545, 10.957], [4.132, 7.485, 11.564], [4.314, 4.381, 11.585], [4.493, 10.274, 10.918], [-0.035, 2.745, 11.604], [0.013, 8.835, 11.491], [2.971, 0.008, 11.426], [2.782, 5.885, 11.727], [1.256, 1.126, 11.756], [1.118, 7.089, 11.906], [1.457, 4.205, 11.804], [1.784, 9.852, 11.957], [5.529, 9.862, 14.142], [6.89, 11.929, 13.785], [5.62, 6.039, 14.124], [7.114, 7.858, 13.837], [8.435, 9.918, 13.883], [4.177, 11.838, 14.107], [5.549, 2.278, 14.268], [7.094, 4.131, 13.769], [8.534, 5.979, 14.373], [4.093, 7.903, 13.719], [8.496, 2.183, 14.076], [4.175, 4.15, 13.678], [4.122, 9.9, 16.057], [5.607, 11.82, 16.073], [4.207, 6.064, 16.138], [5.604, 7.995, 15.993], [7.044, 9.899, 16.03], [8.44, 11.824, 16.022], [4.141, 2.188, 16.124], [5.605, 4.122, 16.02], [7.014, 6.054, 16.128], [8.471, 7.985, 16.026], [7.054, 2.199, 16.092], [8.486, 4.113, 16.033], [5.597, 9.916, 18.107], [7.036, 11.843, 18.107], [5.597, 6.062, 18.107], [7.036, 7.989, 18.107], [8.474, 9.916, 18.107], [4.159, 11.843, 18.107], [5.597, 2.208, 18.107], [7.036, 4.135, 18.107], [8.474, 6.062, 18.107], [4.159, 7.989, 18.107], [8.474, 2.208, 18.107], [4.159, 4.135, 18.107], [4.159, 9.916, 20.126], [5.597, 11.843, 20.126], [4.159, 6.062, 20.126], [5.597, 7.989, 20.126], [7.036, 9.916, 20.126], [8.474, 11.843, 20.126], [4.159, 2.208, 20.126], [5.597, 4.135, 20.126], [7.036, 6.062, 20.126], [8.474, 7.989, 20.126], [7.036, 2.208, 20.126], [8.474, 4.135, 20.126]]}, "run_times": ["search of a film's placings with PET-MAD (88 atoms): 68 s on 16 vCPUs (AMD EPYC).", "r²SCAN+rVV10 relaxation of a slab, 6 runs (40 to 88 atoms): 58 to 3,103 s each on 16 vCPUs (AMD EPYC, Intel Xeon).", "r²SCAN+rVV10 levels of a slab (88 atoms): 155 s on 16 vCPUs (AMD EPYC)."]}